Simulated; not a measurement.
{"formula": "Zr2CrAl3", "space_group": "P6_3/mmc", "property": "magnetic moments under pressure", "method": {"name": "r²SCAN, from cells of slightly less and more volume with the shape and atoms relaxed, at 0 K", "program": "dft", "known_error": "In our tests of r²SCAN on three strongly magnetic metals, the net moment's fall with pressure was within 12% of the measured one in two of them, but three times too small in YFe₂, and in 29 crystals whose d ln m/d ln V was 1 or more, another meta-GGA found no magnetic order in half, and typically differed by a factor of two in the rest."}, "notes": ["The remaining notes are on the crystal's structure and ground state.", "r²SCAN puts the magnetic metals Cr, Fe and Co too low in energy beside many of their compounds, so one that has been made can seem unstable, most of all where that element is among its competing phases.", "r²SCAN can give a metal moments that are too large, or that the real one lacks, and can choose the wrong order."], "structure": {"cell": {"a": 5.343, "c": 8.597}, "sites": [["Zr", "4f", "1/3", "2/3", 0.0566], ["Cr", "2a", 0, 0, 0], ["Al", "6h", 0.8305, 0.661, 0.25]], "relaxed_in": "r²SCAN", "starting_structure": "a calculated one from the Alexandria database"}, "values": {"log_moment_slope_with_log_volume": 0.75, "hydrostatic_bulk_modulus_GPa": 115}, "ground_state": {"method": "r²SCAN", "program": "dft", "energy_above_hull_meV_per_atom": 9, "magnetic_order": "ferromagnetic"}, "notes_on_the_results": {"notes": ["With 2% less and more volume (steps of 0.02 in ln V), and the shape and atoms relaxed, in the same magnetic order, the pressure changes by +2.39 and −2.21 GPa, which is a bulk modulus of 115 GPa. Each 1% of volume changes a by 0.34% and c by 0.31%.", "The integral of the spin density's size, which is 0.86 μB per atom, changes by −1.55% when squeezed and by +1.47% when stretched, so d ln m/d ln V is 0.75. The net moment changes by −0.044 and +0.046 μB per formula unit."]}, "run_times": {"this_property": ["r²SCAN relaxation in a fixed cell, 5 runs (12 atoms, 486 k-points, spin-polarised): from 14 s (1 step) to 27 s (4 steps) on 16 vCPUs (Intel Xeon), summing to 1.8 min."]}}